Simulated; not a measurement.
{"formula": "Ba7Ir12B12", "space_group": "R-3m", "property": "Mössbauer parameters", "of": {"nucleus": "193Ir"}, "method": {"name": "r²SCAN", "program": "dft", "known_error": "These runs use the DFT code's usual PAW data, as the ground state did."}, "notes": ["The hyperfine field rests on the calculated magnetic order, leaves out its orbital and dipolar parts, which can be as large, and isn't given as a value. It has hardly been tested at this nucleus, and may be several times off.", "Spin–orbit coupling is left out, which can move the gradients at and beside Ir. In our tests it moved some heavy elements' by next to nothing, and Bi's in Bi₂Se₃ by over half.", "The gradients are those of the magnetic state, whose order, uneven filling of the orbitals or slight distortion can give a site a gradient or an asymmetry that the structure's symmetry forbids.", "The remaining notes are on the crystal's structure and ground state.", "r²SCAN can give a metal moments that are too large, or that the real one lacks, and can choose the wrong order."], "caution": "The crystal's structure or ground state is in some doubt; see the notes after the results.", "structure": {"cell": {"a": 15.334, "c": 8.385}, "sites": [["Ba", "3a", 0, 0, 0], ["Ba", "18h", 0.1014, 0.8986, 0.6909], ["Ir", "18g", 0.3305, 0, 0.5], ["Ir", "18h", 0.1266, 0.8734, 0.1378], ["B", "18f", 0.2272, 0, 0], ["B", "18f", 0.4404, 0, 0]], "relaxed_in": "r²SCAN", "starting_structure": "a measured one from the Crystallography Open Database"}, "values": {"sites": {"Ir1": {"isomer_shift_mm_per_s": 0.63, "quadrupole_splitting_mm_per_s": 5.4, "Vzz_1e21_V_per_m2": 35.0, "asymmetry": 0.1, "Vzz_axis": "at right angles to c", "contact_hyperfine_field_T": null}, "Ir2": {"isomer_shift_mm_per_s": 1.04, "quadrupole_splitting_mm_per_s": 8.88, "Vzz_1e21_V_per_m2": 57.5, "asymmetry": 0.12, "Vzz_axis": "at 82° to its shortest bond (to B)", "contact_hyperfine_field_T": null}}, "mean_isomer_shift_mm_per_s": 0.83}, "ground_state": {"method": "r²SCAN", "program": "dft", "energy_above_hull_meV_per_atom": 0, "magnetic_order": "ferromagnetic", "kind_of_order_is_decided_in_this_method": false}, "notes_on_the_results": {"notes": ["The parameters are for atoms at rest. Velocities are for the γ ray of 73 keV. The splitting has the sign of eQVzz, for the ground level's tabulated quadrupole moment Q of +751 mb (Stone, IAEA, INDC(NDS)-0833, 2021). A site's number counts its element's sites in the structure's order.", "At Ir1 the calculation gives a contact hyperfine field of −0.5 T, counted as positive along the crystal's net spin moment.", "At Ir2 the calculation gives a contact hyperfine field of −0.2 T, counted as positive along the crystal's net spin moment.", "By Löwdin's projections in the DFT code, Ir1's d orbitals hold 7.83 electrons, and dxy + dx²−y² − (dxz + dyz)/2 − dz² is −0.45, with z along the axis of Vzz; Ir2's d orbitals hold 7.88 electrons, and dxy + dx²−y² − (dxz + dyz)/2 − dz² is −0.45, with z along the axis of Vzz. These counts move charge from anions to cations, so they compare only between sites with like neighbours, and to about 0.03 electron. A positive imbalance makes Vzz more positive, but uneven p orbitals, which aren't counted, often outweigh it.", "The isomer shift is against Ir metal, from the density at the nucleus by a straight line that is fitted to the measured shifts of 7 sites. So few sites make the known error itself unsure, and five of them are complex ions, which we calculated in salts of our own choice.", "The remaining notes are on the crystal's structure and ground state.", "The magnetic order is undecided, since no order with opposed spins was tried."]}, "run_times": {"this_property": ["r²SCAN single point with electric field gradients (31 atoms, 6×6×6 k-mesh, spin-polarised): 73 s on 16 vCPUs (Intel Xeon).", "r²SCAN single point with electric field gradients on a coarser k-mesh as a check (31 atoms, 5×5×5 k-mesh, spin-polarised): 1.9 min on 16 vCPUs (Intel Xeon).", "r²SCAN single point (31 atoms, 175 k-points, spin-polarised): 1.7 min on 16 vCPUs (AMD EPYC).", "Together these used 77 vCPU-minutes."]}}